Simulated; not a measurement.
{"material": "Ti₃Pt₅ on SiGe(001)", "family": "metallic compounds on silicon and germanium", "design": {"semiconductor": "SiGe", "face": "(001)", "contact": "Ti3Pt5"}, "name": "Ti₃Pt₅ on SiGe(001)", "semiconductor": "SiGe", "semiconductor_face": "(001)", "contact": "Ti3Pt5", "contact_structure": "relaxed from COD 1522192", "contact_space_group": "Ibam", "spin": "none, so any magnetic order is left out", "terminating_element": null, "segregated_element": null, "method": "Periodic cells of alternating semiconductor and contact, each with two interfaces and its own orientation of the contact, which takes the strain. The learned potential PET-MAD chose each cell's endings and arrangement. Our DFT code then relaxed all but the semiconductor's middle in r²SCAN (PAW, 480 eV). A barrier joins r²SCAN's Fermi level to the bulk's HSE06 band edges through the electrostatic potential in that middle, with spin–orbit coupling in the valence edge. It and the interface energy are means of the cell's two interfaces. The interface energy is against the bulk semiconductor and the strained contact, whose strain energy is the learned potential's, at the chemical potentials given, which are in the middle of any range that is left free, and against the pure element for any added atoms. That with no reservoir has each cell at the potentials that favour it least, of those that the two crystals allow. A relaxation has settled once its forces are under 0.12 eV/Å and the next step promises under 0.03 eV, or once they are under 0.35 eV/Å and two steps have gained under 0.03 eV.", "check_against_measurements": {"summary": "This method failed its comparison with measurements on such contacts. Against published barriers of 12 compound contacts on Si and Ge, half of them sputtered nitrides and most with one reading, it was 0.30 eV off (root mean square). The difference between two contacts was 0.36 eV off, which is worse than the 0.26 eV of predicting none, and had the right sign in only 7 of 18 pairs that differ by 0.2 eV or more. Three of the nitrides, including the worst miss, had an amorphous layer at the interface, which the calculation lacks, but it fails without them too. SiGe and interface energies are unchecked. So these values are this method's, and aren't known to be a real contact's.", "properties": {}}, "notes": ["every interface is clean and at 0 K; the search lets the outer 3 to 4 Å of each crystal mix, which for a reactive metal can take up most or all of the contact, as that may be only 11 Å thick", "the search is short and can miss the lowest arrangement, and the barriers have no image lowering or band bending", "the k-mesh is shifted to leave out the zone's centre, so states at a band's very edge aren't sampled; a negative barrier means that the Fermi level lies in the band, and its size is rough", "VASP supplied the band edges' small steps from the k-mesh to the true extrema, and the spin–orbit shift", "SiGe is an ordered crystal, which stands for the alloy with equal parts"], "caution": "Some of these results are doubtful; see the notes after them.", "electron_barrier_eV": 0.65, "hole_barrier_eV": 0.39, "hse06_band_gap_eV": 1.03, "interface_energy_J_per_m2": 0.56, "interface_energy_with_no_reservoir_J_per_m2": 0.87, "values_are": "means over the cells", "cells_without_a_result": 0, "barrier_standard_error_eV": 0.09, "barrier_standard_error_is": "from these cells' scatter", "chemical_potentials_against_the_elements_eV": {"Si": 0.01, "Ge": 0.01, "Ti": -1.38, "Pt": -0.82}, "cells": [{"contact_face": "(001)", "contact_strains_percent": [1.7, 0.9], "area_angstrom2": 61.5, "formula": "Ge32Pt34Si36Ti22", "electron_barrier_eV": 0.47, "hole_barrier_eV": 0.56, "interface_energy_J_per_m2": 0.47, "k_mesh": [6, 2, 1], "largest_force_eV_per_angstrom": 0.113, "relaxation_settled": true, "thickest_mixed_layer_angstrom": 0.0, "contact_atoms": 56, "contact_atoms_over_3.6_angstrom_from_the_semiconductors": 38, "structure_from_the_learned_potential": {"lattice_angstrom": [[3.921, 3.921, 0.0], [-7.841, 7.841, 0.0], [-3.931, -0.008, 37.632]], "species": ["Pt", "Pt", "Ti", "Pt", "Ti", "Pt", "Pt", "Pt", "Ti", "Ti", "Ti", "Ti", "Pt", "Pt", "Pt", "Pt", "Si", "Si", "Si", "Si", "Ge", "Ge", "Ge", "Ge", "Si", "Si", "Si", "Si", "Ge", "Ge", "Ge", "Ge", "Si", "Si", "Si", "Si", "Ge", "Ge", "Ge", "Ge", "Si", "Si", "Si", "Si", "Ge", "Ge", "Ge", "Ge", "Si", "Si", "Si", "Si", "Ge", "Ge", "Ge", "Ge", "Si", "Si", "Si", "Si", "Ge", "Ge", "Ge", "Ge", "Si", "Si", "Si", "Si", "Ge", "Ge", "Ge", "Ge", "Si", "Si", "Si", "Si", "Ge", "Ge", "Ge", "Ge", "Si", "Si", "Si", "Si", "Pt", "Pt", "Pt", "Pt", "Ti", "Ti", "Ti", "Ti", "Pt", "Pt", "Pt", "Ti", "Pt", "Ti", "Pt", "Pt", "Pt", "Pt", "Ti", "Ti", "Pt", "Pt", "Ti", "Ti", "Ti", "Pt", "Pt", "Pt", "Pt", "Ti", "Pt", "Pt", "Pt", "Pt", "Ti", "Ti", "Pt", "Pt", "Ti", "Ti"], "cartesian_positions_angstrom": [[-1.941, 9.74, -15.498], [-1.967, 2.03, -15.498], [-5.876, 9.805, -15.424], [-1.958, 5.883, -15.397], [0.006, 7.845, -15.406], [-4.0, 7.881, -15.408], [0.092, 3.889, -15.41], [-3.916, 11.765, -15.385], [-4.011, 6.056, -13.537], [0.099, 5.718, -13.542], [-0.356, 1.895, -13.504], [-3.554, 9.877, -13.503], [-1.905, 7.815, -13.376], [-2.011, 3.954, -13.373], [-5.892, 8.195, -13.253], [1.976, 3.575, -13.253], [0.001, 7.842, -11.945], [-3.919, 7.901, -11.82], [0.002, 3.869, -11.821], [-3.918, 11.764, -11.769], [-3.922, 5.872, -10.45], [0.007, 5.894, -10.45], [-3.881, 9.808, -10.347], [-0.034, 1.959, -10.349], [-1.958, 5.886, -9.079], [-5.879, 9.807, -9.025], [-5.84, 5.88, -9.011], [1.925, 5.894, -9.011], [-1.952, 7.828, -7.642], [-1.968, 3.943, -7.642], [-5.869, 7.846, -7.628], [1.949, 3.926, -7.628], [3.92, 3.922, -6.245], [-0.01, 3.921, -6.241], [-3.921, 3.922, -6.242], [-3.911, 7.843, -6.241], [0.0, 1.96, -4.852], [0.0, 5.881, -4.852], [-3.921, 5.881, -4.852], [-3.921, 9.802, -4.852], [-1.96, 9.802, -3.465], [1.96, 1.96, -3.465], [-1.96, 1.96, -3.465], [-1.96, 5.881, -3.465], [-5.881, 7.841, -2.079], [1.96, 3.921, -2.079], [-1.96, 3.921, -2.079], [-1.96, 7.841, -2.079], [-3.921, 3.921, -0.693], [-3.921, 7.841, -0.693], [3.921, 3.921, -0.693], [0.0, 3.921, -0.693], [-3.921, 5.881, 0.693], [-3.921, 9.802, 0.693], [0.0, 1.96, 0.693], [0.0, 5.881, 0.693], [-1.96, 1.96, 2.079], [-1.96, 5.881, 2.079], [-5.881, 5.881, 2.079], [1.96, 1.96, 2.079], [-1.96, 3.921, 3.465], [-1.96, 7.841, 3.465], [-5.881, 7.841, 3.465], [1.96, 3.921, 3.465], [3.921, 3.921, 4.852], [0.0, 3.921, 4.852], [0.0, 7.841, 4.852], [-3.921, 7.841, 4.852], [-0.0, 1.952, 6.241], [0.001, 5.887, 6.241], [-3.938, 5.884, 6.25], [-3.904, 9.796, 6.25], [-1.968, 5.915, 7.618], [-5.874, 9.757, 7.618], [1.96, 5.874, 7.639], [-1.961, 9.795, 7.686], [-1.959, 3.953, 8.958], [1.955, 3.872, 8.959], [-5.871, 7.837, 9.058], [-1.972, 7.83, 9.059], [-0.004, 3.917, 10.379], [3.862, 3.917, 10.43], [-3.868, 3.919, 10.431], [-3.925, 7.838, 10.555], [-0.353, 1.968, 11.862], [0.344, 5.865, 11.863], [-3.955, 5.929, 11.986], [-3.898, 9.746, 11.985], [1.885, 3.554, 12.117], [-1.892, 4.28, 12.118], [-1.796, 7.738, 12.153], [-6.055, 7.932, 12.154], [-0.005, 3.917, 13.998], [0.039, 7.756, 14.022], [-0.046, 0.074, 14.022], [-3.925, 7.84, 14.021], [-1.966, 9.794, 14.007], [1.957, 5.875, 14.033], [-5.826, 9.778, 14.11], [-2.023, 5.894, 14.112], [-1.945, 3.563, 16.074], [-5.529, 7.801, 16.077], [0.324, 1.966, 16.108], [-3.941, 5.533, 16.078], [-2.322, 7.872, 16.077], [1.935, 4.264, 16.076], [-3.908, 10.145, 16.082], [-0.332, 5.868, 16.11], [-3.926, 7.834, 18.12], [-0.008, 3.914, 18.121], [0.03, 7.798, 18.121], [-5.835, 9.754, 18.123], [-1.968, 9.796, 18.123], [1.956, 5.876, 18.124], [-2.013, 5.92, 18.123], [3.883, 3.957, 18.126], [-3.892, 9.435, 20.167], [0.343, 5.856, 20.17], [-1.618, 7.856, 20.166], [1.946, 3.59, 20.14], [-0.351, 1.978, 20.172], [-3.961, 6.234, 20.169], [-1.954, 4.246, 20.141], [-6.232, 7.818, 20.17]]}, "structure_relaxed_in_r2scan": {"lattice_angstrom": [[3.921, 3.921, 0.0], [-7.841, 7.841, 0.0], [-3.927, -0.008, 37.595]], "species": ["Pt", "Pt", "Ti", "Pt", "Ti", "Pt", "Pt", "Pt", "Ti", "Ti", "Ti", "Ti", "Pt", "Pt", "Pt", "Pt", "Si", "Si", "Si", "Si", "Ge", "Ge", "Ge", "Ge", "Si", "Si", "Si", "Si", "Ge", "Ge", "Ge", "Ge", "Si", "Si", "Si", "Si", "Ge", "Ge", "Ge", "Ge", "Si", "Si", "Si", "Si", "Ge", "Ge", "Ge", "Ge", "Si", "Si", "Si", "Si", "Ge", "Ge", "Ge", "Ge", "Si", "Si", "Si", "Si", "Ge", "Ge", "Ge", "Ge", "Si", "Si", "Si", "Si", "Ge", "Ge", "Ge", "Ge", "Si", "Si", "Si", "Si", "Ge", "Ge", "Ge", "Ge", "Si", "Si", "Si", "Si", "Pt", "Pt", "Pt", "Pt", "Ti", "Ti", "Ti", "Ti", "Pt", "Pt", "Pt", "Ti", "Pt", "Ti", "Pt", "Pt", "Pt", "Pt", "Ti", "Ti", "Pt", "Pt", "Ti", "Ti", "Ti", "Pt", "Pt", "Pt", "Pt", "Ti", "Pt", "Pt", "Pt", "Pt", "Ti", "Ti", "Pt", "Pt", "Ti", "Ti"], "cartesian_positions_angstrom": [[-1.953, 9.683, -15.495], [-1.965, 2.084, -15.496], [-5.879, 9.805, -15.418], [-1.959, 5.885, -15.399], [0.002, 7.844, -15.396], [-4.071, 7.854, -15.443], [0.153, 3.914, -15.444], [-3.918, 11.765, -15.409], [-4.091, 6.051, -13.547], [0.175, 5.714, -13.547], [-0.331, 1.921, -13.521], [-3.587, 9.847, -13.519], [-1.893, 7.759, -13.314], [-2.024, 4.008, -13.315], [-5.893, 8.216, -13.218], [1.974, 3.551, -13.217], [0.002, 7.843, -11.891], [-3.906, 7.887, -11.794], [-0.015, 3.88, -11.794], [-3.92, 11.765, -11.763], [-3.926, 5.874, -10.427], [0.008, 5.892, -10.427], [-3.882, 9.811, -10.353], [-0.036, 1.955, -10.353], [-1.959, 5.882, -9.052], [-5.88, 9.804, -9.024], [-5.848, 5.88, -8.997], [1.929, 5.884, -8.996], [-1.955, 7.83, -7.632], [-1.965, 3.934, -7.632], [-5.871, 7.847, -7.624], [1.951, 3.917, -7.623], [3.921, 3.921, -6.243], [-0.008, 3.92, -6.238], [-3.921, 3.921, -6.24], [-3.912, 7.842, -6.239], [0.0, 1.96, -4.852], [0.0, 5.881, -4.852], [-3.921, 5.881, -4.852], [-3.921, 9.802, -4.852], [-1.96, 9.802, -3.465], [1.96, 1.96, -3.465], [-1.96, 1.96, -3.465], [-1.96, 5.881, -3.465], [-5.881, 7.841, -2.079], [1.96, 3.921, -2.079], [-1.96, 3.921, -2.079], [-1.96, 7.841, -2.079], [-3.921, 3.921, -0.693], [-3.921, 7.841, -0.693], [3.921, 3.921, -0.693], [0.0, 3.921, -0.693], [-3.921, 5.881, 0.693], [-3.921, 9.802, 0.693], [0.0, 1.96, 0.693], [0.0, 5.881, 0.693], [-1.96, 1.96, 2.079], [-1.96, 5.881, 2.079], [-5.881, 5.881, 2.079], [1.96, 1.96, 2.079], [-1.96, 3.921, 3.465], [-1.96, 7.841, 3.465], [-5.881, 7.841, 3.465], [1.96, 3.921, 3.465], [3.921, 3.921, 4.852], [0.0, 3.921, 4.852], [0.0, 7.841, 4.852], [-3.921, 7.841, 4.852], [-0.005, 1.955, 6.239], [0.002, 5.886, 6.239], [-3.936, 5.882, 6.243], [-3.907, 9.799, 6.243], [-1.966, 5.908, 7.61], [-5.878, 9.77, 7.609], [1.958, 5.878, 7.638], [-1.961, 9.8, 7.666], [-1.956, 3.954, 8.97], [1.951, 3.881, 8.97], [-5.873, 7.847, 9.041], [-1.972, 7.831, 9.041], [-0.003, 3.917, 10.381], [3.876, 3.902, 10.41], [-3.882, 3.933, 10.41], [-3.923, 7.838, 10.506], [-0.375, 1.968, 11.836], [0.369, 5.865, 11.835], [-4.011, 5.945, 11.932], [-3.838, 9.731, 11.932], [1.915, 3.583, 12.139], [-1.923, 4.247, 12.139], [-1.793, 7.66, 12.166], [-6.054, 8.011, 12.166], [-0.004, 3.916, 14.028], [0.005, 7.683, 14.065], [-0.013, 0.147, 14.064], [-3.923, 7.838, 14.016], [-1.963, 9.796, 14.02], [1.956, 5.876, 14.037], [-5.762, 9.791, 14.116], [-2.087, 5.881, 14.116], [-1.932, 3.588, 16.073], [-5.556, 7.786, 16.07], [0.326, 1.99, 16.093], [-3.959, 5.536, 16.088], [-2.292, 7.887, 16.071], [1.924, 4.244, 16.073], [-3.891, 10.137, 16.089], [-0.335, 5.842, 16.094], [-3.925, 7.836, 18.109], [-0.004, 3.916, 18.109], [0.061, 7.77, 18.109], [-5.812, 9.723, 18.109], [-1.965, 9.797, 18.109], [1.956, 5.877, 18.108], [-2.039, 5.949, 18.11], [3.85, 3.982, 18.109], [-3.874, 9.47, 20.147], [0.324, 5.844, 20.144], [-1.625, 7.87, 20.13], [1.922, 3.587, 20.124], [-0.331, 1.988, 20.144], [-3.976, 6.203, 20.146], [-1.932, 4.245, 20.124], [-6.226, 7.803, 20.13]]}}, {"contact_face": "(010)", "contact_strains_percent": [1.7, 1.2], "area_angstrom2": 92.2, "formula": "Ge54Pt53Si61Ti28", "electron_barrier_eV": 0.72, "hole_barrier_eV": 0.31, "interface_energy_J_per_m2": 0.57, "rough_electron_barriers_at_the_semiconductors_upper_and_lower_faces_from_the_field_in_its_middle_eV": [0.84, 0.6], "k_mesh": [6, 2, 1], "largest_force_eV_per_angstrom": 0.043, "relaxation_settled": true, "thickest_mixed_layer_angstrom": 2.4, "contact_atoms": 81, "contact_atoms_over_3.6_angstrom_from_the_semiconductors": 41, "structure_from_the_learned_potential": {"lattice_angstrom": [[3.921, 3.921, 0.0], [-11.762, 11.762, 0.0], [-7.058, 3.933, 39.868]], "species": ["Ti", "Ti", "Ti", "Ti", "Pt", "Pt", "Pt", "Pt", "Si", "Pt", "Pt", "Pt", "Pt", "Ti", "Ti", "Ti", "Si", "Si", "Pt", "Pt", "Si", "Pt", "Ti", "Si", "Si", "Pt", "Ge", "Ge", "Ge", "Ge", "Ge", "Ge", "Si", "Si", "Si", "Si", "Si", "Si", "Ge", "Ge", "Ge", "Ge", "Ge", "Ge", "Si", "Si", "Si", "Si", "Si", "Si", "Ge", "Ge", "Ge", "Ge", "Ge", "Ge", "Si", "Si", "Si", "Si", "Si", "Si", "Ge", "Ge", "Ge", "Ge", "Ge", "Ge", "Si", "Si", "Si", "Si", "Si", "Si", "Ge", "Ge", "Ge", "Ge", "Ge", "Ge", "Si", "Si", "Si", "Si", "Si", "Si", "Ge", "Ge", "Ge", "Ge", "Ge", "Ge", "Si", "Si", "Si", "Si", "Si", "Si", "Ge", "Ge", "Ge", "Ge", "Ge", "Ge", "Si", "Si", "Si", "Si", "Si", "Si", "Ge", "Ge", "Ge", "Ge", "Ge", "Ge", "Si", "Si", "Si", "Si", "Si", "Si", "Ge", "Ge", "Ge", "Ge", "Ge", "Pt", "Pt", "Ge", "Si", "Si", "Si", "Pt", "Si", "Si", "Pt", "Pt", "Si", "Si", "Ti", "Pt", "Pt", "Pt", "Ti", "Ti", "Ti", "Pt", "Pt", "Pt", "Pt", "Pt", "Ti", "Ti", "Ti", "Ti", "Pt", "Pt", "Pt", "Pt", "Pt", "Pt", "Pt", "Pt", "Ti", "Ti", "Ti", "Ti", "Pt", "Pt", "Pt", "Pt", "Pt", "Pt", "Ti", "Ti", "Ti", "Ti", "Pt", "Pt", "Pt", "Pt", "Pt", "Pt", "Ti", "Ti", "Ti", "Ti", "Pt", "Pt", "Pt", "Pt", "Pt", "Pt", "Pt", "Pt"], "cartesian_positions_angstrom": [[-8.914, 9.408, -15.316], [1.754, 2.358, -15.269], [-4.389, 8.176, -15.244], [-3.071, 3.695, -15.195], [-6.974, 11.426, -14.886], [-0.328, 0.334, -14.824], [-2.489, 10.017, -14.633], [-0.972, 5.683, -14.54], [-1.973, 7.801, -13.758], [-0.329, 2.806, -13.577], [-3.676, 5.993, -13.64], [-9.572, 11.705, -13.575], [-6.713, 8.632, -13.554], [1.402, 5.244, -13.454], [-4.887, 10.721, -13.491], [-7.218, 13.572, -13.383], [-1.852, 4.376, -12.725], [-7.683, 10.658, -12.702], [2.367, 2.897, -12.604], [-4.015, 8.451, -12.5], [0.245, 0.683, -12.377], [-0.074, 7.53, -12.3], [-5.859, 6.432, -12.04], [-7.891, 8.286, -11.512], [0.31, 3.684, -11.426], [-6.368, 12.051, -11.329], [-3.746, 5.819, -10.782], [-8.084, 13.717, -10.569], [0.057, 5.893, -10.495], [-4.047, 9.876, -10.484], [0.013, 1.723, -10.171], [-7.81, 10.235, -10.141], [-5.828, 5.915, -9.224], [-6.018, 13.799, -9.12], [-1.944, 5.851, -9.167], [1.908, 5.809, -8.973], [-9.788, 13.614, -8.881], [-5.834, 9.881, -8.9], [-1.963, 7.85, -7.782], [-5.851, 7.803, -7.673], [-1.981, 3.922, -7.676], [-5.84, 11.872, -7.603], [1.926, 3.875, -7.578], [-9.821, 11.696, -7.524], [-7.803, 7.857, -6.241], [-7.815, 11.754, -6.225], [-0.031, 7.847, -6.292], [-3.888, 7.839, -6.285], [-0.032, -0.002, -6.204], [-0.044, 3.918, -6.234], [-7.841, 9.802, -4.852], [-7.841, 13.722, -4.852], [-3.921, 5.881, -4.852], [-3.921, 9.802, -4.852], [0.0, 1.96, -4.852], [0.0, 5.881, -4.852], [-5.881, 5.881, -3.465], [-5.881, 9.802, -3.465], [1.96, 5.881, -3.465], [-1.96, 5.881, -3.465], [-9.802, 9.802, -3.465], [1.96, 1.96, -3.465], [-5.881, 7.841, -2.079], [-5.881, 11.762, -2.079], [-1.96, 3.921, -2.079], [-1.96, 7.841, -2.079], [-9.802, 11.762, -2.079], [1.96, 3.921, -2.079], [0.0, 7.841, -0.693], [-3.921, 7.841, -0.693], [0.0, 0.0, -0.693], [0.0, 3.921, -0.693], [-3.921, 11.762, -0.693], [-7.841, 11.762, -0.693], [-3.921, 5.881, 0.693], [-3.921, 9.802, 0.693], [0.0, 1.96, 0.693], [0.0, 5.881, 0.693], [-7.841, 9.802, 0.693], [-7.841, 13.722, 0.693], [1.96, 5.881, 2.079], [-1.96, 5.881, 2.079], [-9.802, 9.802, 2.079], [1.96, 1.96, 2.079], [-5.881, 5.881, 2.079], [-5.881, 9.802, 2.079], [-1.96, 3.921, 3.465], [-1.96, 7.841, 3.465], [-9.802, 11.762, 3.465], [1.96, 3.921, 3.465], [-5.881, 7.841, 3.465], [-5.881, 11.762, 3.465], [0.0, 0.0, 4.852], [0.0, 3.921, 4.852], [-3.921, 11.762, 4.852], [-7.841, 11.762, 4.852], [0.0, 7.841, 4.852], [-3.921, 7.841, 4.852], [-0.023, 1.961, 6.259], [-0.03, 5.883, 6.263], [-7.822, 9.8, 6.248], [-7.877, 13.714, 6.207], [-3.91, 5.885, 6.284], [-3.855, 9.801, 6.208], [-5.928, 13.689, 7.57], [-5.787, 9.836, 7.576], [-9.808, 13.669, 7.634], [-2.0, 1.994, 7.66], [-1.958, 9.801, 7.685], [-1.962, 5.908, 7.726], [1.932, 3.897, 8.966], [-5.822, 7.898, 8.96], [-9.796, 11.67, 8.996], [-5.887, 11.766, 9.011], [-2.024, 3.937, 9.133], [-1.966, 7.871, 9.169], [-7.755, 8.594, 10.207], [-7.87, 15.618, 10.33], [-7.842, 11.081, 10.305], [0.015, 3.804, 10.397], [-3.972, 7.899, 10.508], [-0.042, 7.829, 10.652], [-4.292, 10.08, 11.405], [0.216, 1.846, 11.737], [0.118, 5.736, 11.719], [-7.826, 13.956, 12.058], [-6.547, 9.311, 12.285], [-7.661, 11.589, 12.628], [-4.485, 7.519, 12.848], [-3.891, 5.105, 12.841], [-1.781, 2.09, 12.949], [-6.674, 6.728, 13.155], [-9.943, 10.966, 13.337], [-9.879, 13.392, 13.539], [-0.387, 5.768, 14.079], [-5.891, 11.904, 14.288], [-2.026, 3.996, 14.348], [-7.963, 9.55, 14.43], [-3.027, 8.646, 14.408], [3.314, 3.296, 14.489], [0.29, 3.081, 15.093], [-0.879, 7.891, 15.053], [1.896, 5.109, 15.131], [-3.89, 10.8, 15.264], [-5.601, 8.592, 15.262], [-3.145, 6.236, 15.258], [-8.473, 12.082, 15.373], [-6.559, 13.927, 15.563], [-6.406, 10.98, 16.497], [0.774, 0.866, 16.286], [-0.644, 5.371, 16.476], [-5.335, 6.403, 16.603], [-2.524, 3.425, 16.924], [-8.318, 9.166, 17.079], [-3.294, 8.478, 17.055], [2.708, 2.669, 17.043], [-5.822, 8.775, 18.076], [0.036, 3.016, 17.884], [-2.918, 5.916, 17.983], [-8.797, 11.694, 17.982], [-3.913, 10.778, 18.182], [1.995, 4.981, 18.018], [-6.811, 13.615, 18.237], [-0.934, 7.849, 18.084], [-6.535, 11.061, 19.26], [-0.628, 5.229, 19.155], [-5.153, 6.553, 19.256], [0.711, 0.724, 19.085], [-8.459, 9.126, 19.792], [-2.58, 3.283, 19.647], [-3.205, 8.525, 19.762], [2.694, 2.685, 19.699], [-8.782, 11.789, 20.818], [-2.894, 5.884, 20.792], [-6.81, 13.758, 20.841], [-0.924, 7.848, 20.78], [-3.885, 10.791, 20.868], [2.017, 4.938, 20.743], [-5.841, 8.834, 20.898], [0.058, 2.953, 20.725], [-6.152, 11.469, 21.946], [-0.245, 5.586, 21.857], [0.342, 0.355, 21.862], [-5.53, 6.188, 21.921], [2.295, 2.286, 22.404], [-3.577, 8.161, 22.43], [-8.092, 9.503, 22.497], [-2.186, 3.635, 22.316], [-6.881, 13.756, 23.458], [-0.876, 7.864, 23.454], [-3.861, 10.851, 23.532], [1.992, 4.886, 23.458], [-8.81, 11.776, 23.594], [-2.82, 5.901, 23.577], [0.045, 2.92, 23.579], [-5.835, 8.908, 23.737]]}, "structure_relaxed_in_r2scan": {"lattice_angstrom": [[3.921, 3.921, 0.0], [-11.762, 11.762, 0.0], [-7.1, 3.909, 39.805]], "species": ["Ti", "Ti", "Ti", "Ti", "Pt", "Pt", "Pt", "Pt", "Si", "Pt", "Pt", "Pt", "Pt", "Ti", "Ti", "Ti", "Si", "Si", "Pt", "Pt", "Si", "Pt", "Ti", "Si", "Si", "Pt", "Ge", "Ge", "Ge", "Ge", "Ge", "Ge", "Si", "Si", "Si", "Si", "Si", "Si", "Ge", "Ge", "Ge", "Ge", "Ge", "Ge", "Si", "Si", "Si", "Si", "Si", "Si", "Ge", "Ge", "Ge", "Ge", "Ge", "Ge", "Si", "Si", "Si", "Si", "Si", "Si", "Ge", "Ge", "Ge", "Ge", "Ge", "Ge", "Si", "Si", "Si", "Si", "Si", "Si", "Ge", "Ge", "Ge", "Ge", "Ge", "Ge", "Si", "Si", "Si", "Si", "Si", "Si", "Ge", "Ge", "Ge", "Ge", "Ge", "Ge", "Si", "Si", "Si", "Si", "Si", "Si", "Ge", "Ge", "Ge", "Ge", "Ge", "Ge", "Si", "Si", "Si", "Si", "Si", "Si", "Ge", "Ge", "Ge", "Ge", "Ge", "Ge", "Si", "Si", "Si", "Si", "Si", "Si", "Ge", "Ge", "Ge", "Ge", "Ge", "Pt", "Pt", "Ge", "Si", "Si", "Si", "Pt", "Si", "Si", "Pt", "Pt", "Si", "Si", "Ti", "Pt", "Pt", "Pt", "Ti", "Ti", "Ti", "Pt", "Pt", "Pt", "Pt", "Pt", "Ti", "Ti", "Ti", "Ti", "Pt", "Pt", "Pt", "Pt", "Pt", "Pt", "Pt", "Pt", "Ti", "Ti", "Ti", "Ti", "Pt", "Pt", "Pt", "Pt", "Pt", "Pt", "Ti", "Ti", "Ti", "Ti", "Pt", "Pt", "Pt", "Pt", "Pt", "Pt", "Ti", "Ti", "Ti", "Ti", "Pt", "Pt", "Pt", "Pt", "Pt", "Pt", "Pt", "Pt"], "cartesian_positions_angstrom": [[-8.898, 9.399, -15.258], [1.743, 2.387, -15.25], [-4.355, 8.194, -15.264], [-3.068, 3.719, -15.246], [-6.918, 11.425, -14.828], [-0.281, 0.386, -14.833], [-2.441, 10.05, -14.663], [-0.959, 5.746, -14.56], [-1.971, 7.842, -13.76], [-0.377, 2.788, -13.52], [-3.655, 5.978, -13.815], [-9.586, 11.736, -13.574], [-6.73, 8.662, -13.572], [1.365, 5.248, -13.457], [-4.828, 10.63, -13.49], [-7.257, 13.633, -13.431], [-1.907, 4.405, -12.804], [-7.742, 10.642, -12.694], [2.341, 2.938, -12.647], [-4.045, 8.332, -12.457], [0.222, 0.685, -12.359], [-0.096, 7.626, -12.235], [-5.783, 6.362, -12.074], [-7.941, 8.23, -11.567], [0.331, 3.714, -11.422], [-6.415, 12.025, -11.369], [-3.808, 5.806, -10.657], [-8.066, 13.703, -10.576], [0.012, 5.921, -10.498], [-3.993, 9.843, -10.512], [0.032, 1.747, -10.17], [-7.83, 10.148, -10.152], [-5.829, 5.888, -9.159], [-6.038, 13.824, -9.066], [-1.965, 5.844, -9.11], [1.898, 5.819, -8.992], [-9.763, 13.623, -8.878], [-5.81, 9.86, -8.931], [-1.977, 7.835, -7.728], [-5.853, 7.812, -7.664], [-1.976, 3.906, -7.658], [-5.844, 11.854, -7.617], [1.931, 3.888, -7.59], [-9.812, 11.723, -7.498], [-7.807, 7.861, -6.243], [-7.807, 11.749, -6.215], [-0.026, 7.841, -6.276], [-3.903, 7.838, -6.262], [-0.036, 0.003, -6.2], [-0.032, 3.913, -6.233], [-7.841, 9.802, -4.852], [-7.841, 13.722, -4.852], [-3.921, 5.881, -4.852], [-3.921, 9.802, -4.852], [0.0, 1.96, -4.852], [0.0, 5.881, -4.852], [-5.881, 5.881, -3.465], [-5.881, 9.802, -3.465], [1.96, 5.881, -3.465], [-1.96, 5.881, -3.465], [-9.802, 9.802, -3.465], [1.96, 1.96, -3.465], [-5.881, 7.841, -2.079], [-5.881, 11.762, -2.079], [-1.96, 3.921, -2.079], [-1.96, 7.841, -2.079], [-9.802, 11.762, -2.079], [1.96, 3.921, -2.079], [0.0, 7.841, -0.693], [-3.921, 7.841, -0.693], [0.0, 0.0, -0.693], [0.0, 3.921, -0.693], [-3.921, 11.762, -0.693], [-7.841, 11.762, -0.693], [-3.921, 5.881, 0.693], [-3.921, 9.802, 0.693], [0.0, 1.96, 0.693], [0.0, 5.881, 0.693], [-7.841, 9.802, 0.693], [-7.841, 13.722, 0.693], [1.96, 5.881, 2.079], [-1.96, 5.881, 2.079], [-9.802, 9.802, 2.079], [1.96, 1.96, 2.079], [-5.881, 5.881, 2.079], [-5.881, 9.802, 2.079], [-1.96, 3.921, 3.465], [-1.96, 7.841, 3.465], [-9.802, 11.762, 3.465], [1.96, 3.921, 3.465], [-5.881, 7.841, 3.465], [-5.881, 11.762, 3.465], [0.0, 0.0, 4.852], [0.0, 3.921, 4.852], [-3.921, 11.762, 4.852], [-7.841, 11.762, 4.852], [0.0, 7.841, 4.852], [-3.921, 7.841, 4.852], [-0.017, 1.963, 6.251], [-0.021, 5.882, 6.26], [-7.804, 9.805, 6.25], [-7.858, 13.713, 6.208], [-3.904, 5.884, 6.279], [-3.855, 9.801, 6.203], [-5.9, 13.695, 7.569], [-5.771, 9.834, 7.58], [-9.8, 13.69, 7.612], [-1.989, 1.993, 7.652], [-1.955, 9.787, 7.665], [-1.95, 5.9, 7.714], [1.942, 3.905, 8.959], [-5.828, 7.877, 8.943], [-9.781, 11.696, 8.967], [-5.883, 11.773, 9.031], [-2.003, 3.935, 9.126], [-1.959, 7.862, 9.152], [-7.738, 8.661, 10.158], [-7.854, 15.614, 10.303], [-7.848, 11.109, 10.278], [0.035, 3.79, 10.391], [-3.965, 7.865, 10.47], [-0.024, 7.804, 10.634], [-4.29, 10.018, 11.441], [0.242, 1.827, 11.725], [0.159, 5.722, 11.731], [-7.763, 13.971, 12.042], [-6.563, 9.305, 12.243], [-7.622, 11.605, 12.618], [-4.497, 7.494, 12.817], [-3.866, 5.096, 12.818], [-1.743, 2.092, 12.944], [-6.692, 6.778, 13.182], [-9.898, 11.024, 13.296], [-9.837, 13.439, 13.509], [-0.476, 5.746, 14.039], [-5.916, 11.97, 14.321], [-2.04, 3.979, 14.362], [-7.969, 9.547, 14.43], [-3.095, 8.64, 14.427], [3.283, 3.339, 14.489], [0.286, 3.057, 15.06], [-0.913, 7.885, 15.005], [1.853, 5.12, 15.136], [-3.916, 10.811, 15.276], [-5.641, 8.573, 15.268], [-3.182, 6.184, 15.25], [-8.451, 12.079, 15.361], [-6.588, 14.017, 15.551], [-6.402, 10.997, 16.509], [0.812, 0.898, 16.316], [-0.647, 5.389, 16.461], [-5.377, 6.368, 16.611], [-2.542, 3.411, 16.915], [-8.351, 9.149, 17.048], [-3.345, 8.428, 17.079], [2.687, 2.7, 17.044], [-5.844, 8.748, 18.025], [-0.076, 3.02, 17.855], [-2.95, 5.895, 17.937], [-8.83, 11.613, 17.922], [-3.915, 10.75, 18.204], [1.914, 4.96, 18.057], [-6.846, 13.538, 18.203], [-0.966, 7.839, 18.114], [-6.541, 11.054, 19.223], [-0.651, 5.251, 19.129], [-5.177, 6.535, 19.246], [0.69, 0.746, 19.061], [-8.466, 9.118, 19.754], [-2.588, 3.294, 19.644], [-3.232, 8.508, 19.764], [2.665, 2.668, 19.668], [-8.811, 11.783, 20.73], [-2.901, 5.881, 20.769], [-6.808, 13.773, 20.755], [-0.94, 7.836, 20.766], [-3.904, 10.78, 20.839], [1.989, 4.939, 20.713], [-5.861, 8.825, 20.865], [0.041, 2.971, 20.692], [-6.203, 11.446, 21.882], [-0.281, 5.554, 21.836], [0.341, 0.385, 21.79], [-5.525, 6.195, 21.876], [2.286, 2.307, 22.328], [-3.588, 8.152, 22.397], [-8.111, 9.476, 22.439], [-2.232, 3.614, 22.313], [-6.911, 13.766, 23.291], [-0.851, 7.842, 23.382], [-3.889, 10.847, 23.45], [1.991, 4.939, 23.369], [-8.845, 11.781, 23.5], [-2.828, 5.898, 23.586], [0.052, 2.974, 23.55], [-5.854, 8.869, 23.71]]}}, {"contact_face": "(031)", "contact_strains_percent": [2.7, 1.7], "area_angstrom2": 76.9, "formula": "Ge45Pt42Si50Ti24", "electron_barrier_eV": 0.75, "hole_barrier_eV": 0.29, "interface_energy_J_per_m2": 0.64, "rough_electron_barriers_at_the_semiconductors_upper_and_lower_faces_from_the_field_in_its_middle_eV": [0.8, 0.69], "k_mesh": [6, 2, 1], "largest_force_eV_per_angstrom": 0.054, "relaxation_settled": true, "thickest_mixed_layer_angstrom": 1.6, "contact_atoms": 66, "contact_atoms_over_3.6_angstrom_from_the_semiconductors": 39, "structure_from_the_learned_potential": {"lattice_angstrom": [[3.921, 3.921, 0.0], [-11.762, 7.841, 0.0], [-5.735, 2.342, 39.739]], "species": ["Ti", "Pt", "Pt", "Ti", "Pt", "Ti", "Pt", "Pt", "Ti", "Pt", "Pt", "Ti", "Pt", "Si", "Ti", "Pt", "Si", "Si", "Si", "Si", "Ge", "Ge", "Ge", "Ge", "Ge", "Si", "Si", "Si", "Si", "Si", "Ge", "Ge", "Ge", "Ge", "Ge", "Si", "Si", "Si", "Si", "Si", "Ge", "Ge", "Ge", "Ge", "Ge", "Si", "Si", "Si", "Si", "Si", "Ge", "Ge", "Ge", "Ge", "Ge", "Si", "Si", "Si", "Si", "Si", "Ge", "Ge", "Ge", "Ge", "Ge", "Si", "Si", "Si", "Si", "Si", "Ge", "Ge", "Ge", "Ge", "Ge", "Si", "Si", "Si", "Si", "Si", "Ge", "Ge", "Ge", "Ge", "Ge", "Si", "Si", "Si", "Si", "Si", "Ge", "Ge", "Ge", "Ge", "Ge", "Si", "Si", "Si", "Si", "Si", "Ge", "Ge", "Ge", "Ge", "Ge", "Pt", "Si", "Si", "Si", "Pt", "Si", "Pt", "Si", "Ti", "Pt", "Pt", "Ti", "Pt", "Ti", "Pt", "Pt", "Ti", "Pt", "Pt", "Ti", "Pt", "Ti", "Pt", "Pt", "Ti", "Pt", "Pt", "Ti", "Pt", "Pt", "Ti", "Pt", "Ti", "Pt", "Pt", "Ti", "Pt", "Ti", "Pt", "Pt", "Ti", "Pt", "Pt", "Ti", "Pt", "Pt", "Ti", "Pt", "Ti", "Pt", "Pt", "Ti", "Pt", "Ti", "Pt", "Pt"], "cartesian_positions_angstrom": [[-4.69, 7.422, -15.437], [-7.567, 7.852, -15.189], [-5.658, 9.89, -15.073], [-8.316, 10.428, -14.899], [-10.399, 8.592, -14.445], [-1.115, 1.68, -14.174], [0.755, 3.832, -14.018], [-2.127, 4.035, -13.725], [-0.476, 6.253, -13.682], [-4.862, 5.178, -13.57], [-2.911, 7.219, -13.5], [-7.388, 5.877, -13.385], [-5.751, 8.043, -13.007], [1.698, 2.082, -12.589], [-9.99, 6.728, -12.535], [3.35, 3.728, -12.347], [-0.451, 3.933, -11.961], [-3.647, 4.122, -11.828], [-7.77, 7.896, -11.766], [-4.006, 7.765, -11.516], [-0.08, 1.826, -10.688], [-0.05, 5.92, -10.572], [-7.915, 9.9, -10.427], [-7.75, 5.908, -10.312], [-3.861, 5.842, -10.178], [-1.981, 1.92, -9.167], [1.846, 1.956, -9.101], [-5.891, 9.853, -9.054], [-1.853, 5.91, -8.96], [-5.849, 5.869, -8.884], [-1.919, 3.869, -7.687], [1.923, 3.914, -7.7], [-9.826, 7.875, -7.648], [-5.883, 7.894, -7.617], [-1.932, 7.83, -7.536], [-0.033, 0.001, -6.27], [-3.929, 7.845, -6.219], [-7.859, 7.855, -6.248], [0.003, 3.91, -6.254], [-3.861, 3.919, -6.233], [0.0, 1.96, -4.852], [-7.841, 5.881, -4.852], [-7.841, 9.802, -4.852], [0.0, 5.881, -4.852], [-3.921, 5.881, -4.852], [-5.881, 9.802, -3.465], [-1.96, 5.881, -3.465], [-5.881, 5.881, -3.465], [1.96, 1.96, -3.465], [-1.96, 1.96, -3.465], [-9.802, 7.841, -2.079], [-5.881, 3.921, -2.079], [-5.881, 7.841, -2.079], [1.96, 3.921, -2.079], [-1.96, 3.921, -2.079], [-3.921, 7.841, -0.693], [0.0, 3.921, -0.693], [-3.921, 3.921, -0.693], [-7.841, 7.841, -0.693], [0.0, 0.0, -0.693], [-7.841, 5.881, 0.693], [0.0, 5.881, 0.693], [-3.921, 5.881, 0.693], [-7.841, 9.802, 0.693], [0.0, 1.96, 0.693], [-1.96, 5.881, 2.079], [1.96, 1.96, 2.079], [-1.96, 1.96, 2.079], [-5.881, 5.881, 2.079], [-5.881, 9.802, 2.079], [-5.881, 3.921, 3.465], [1.96, 3.921, 3.465], [-1.96, 3.921, 3.465], [-5.881, 7.841, 3.465], [-9.802, 7.841, 3.465], [0.0, 3.921, 4.852], [-7.841, 7.841, 4.852], [0.0, 0.0, 4.852], [-3.921, 3.921, 4.852], [-3.921, 7.841, 4.852], [0.003, 5.876, 6.263], [-7.848, 9.801, 6.24], [-0.015, 1.971, 6.24], [-3.893, 5.87, 6.241], [-7.848, 5.882, 6.232], [-5.872, 5.849, 7.59], [1.942, 2.004, 7.62], [-5.89, 9.806, 7.627], [-1.949, 5.822, 7.678], [-1.954, 1.984, 7.667], [-5.871, 7.8, 8.963], [-9.872, 7.886, 8.984], [-1.947, 7.823, 8.988], [1.969, 3.949, 9.054], [-1.931, 3.883, 9.154], [-7.873, 7.899, 10.267], [-3.903, 7.816, 10.362], [-0.018, 0.078, 10.486], [-3.989, 3.816, 10.487], [0.094, 3.935, 10.555], [-7.957, 5.932, 11.562], [-7.852, 9.791, 11.713], [-3.638, 5.828, 11.721], [0.086, 1.982, 11.997], [-0.015, 5.84, 12.039], [-5.883, 5.45, 12.742], [-5.875, 9.766, 13.073], [-1.927, 2.771, 13.182], [-9.568, 9.684, 13.405], [-1.956, 5.315, 13.591], [-2.567, 7.576, 14.196], [-5.067, 7.877, 14.323], [-4.28, 5.383, 14.402], [-7.306, 6.405, 14.627], [-9.708, 7.511, 14.726], [-7.522, 9.148, 14.848], [0.114, 1.484, 14.945], [2.233, 3.524, 15.18], [0.079, 4.837, 15.398], [-1.942, 2.939, 15.504], [-4.665, 3.408, 15.83], [-2.722, 5.528, 16.426], [-3.345, 8.245, 16.476], [-5.349, 6.278, 16.572], [-5.767, 9.206, 16.689], [-7.996, 7.353, 17.102], [-9.035, 9.732, 17.114], [-11.04, 7.833, 17.102], [0.281, 2.886, 17.25], [2.139, 4.948, 17.739], [-0.548, 5.489, 17.977], [-2.587, 3.588, 18.135], [-5.468, 4.052, 18.349], [-3.723, 6.179, 18.845], [-4.228, 9.028, 18.96], [-6.171, 7.08, 18.968], [-7.144, 9.519, 18.969], [-9.256, 7.682, 19.464], [2.005, 2.688, 19.527], [0.005, 0.758, 19.677], [-0.448, 3.647, 19.856], [-2.588, 1.839, 20.311], [-3.454, 4.332, 20.607], [-1.46, 6.332, 20.55], [-5.918, 5.238, 20.808], [-4.125, 7.368, 21.271], [-7.094, 7.83, 21.292], [-5.15, 9.815, 21.444], [-7.928, 10.338, 21.487], [-10.015, 8.545, 21.934], [1.225, 3.532, 22.107], [-0.746, 1.622, 22.112], [-1.589, 4.099, 22.34], [0.194, 6.205, 22.774], [-4.19, 5.211, 23.079], [-2.273, 7.198, 23.156], [-6.696, 6.111, 23.277], [-4.839, 8.254, 23.809], [-9.703, 6.764, 23.834], [-7.763, 8.583, 23.872], [3.51, 3.683, 23.858]]}, "structure_relaxed_in_r2scan": {"lattice_angstrom": [[3.921, 3.921, 0.0], [-11.762, 7.841, 0.0], [-5.721, 2.326, 39.64]], "species": ["Ti", "Pt", "Pt", "Ti", "Pt", "Ti", "Pt", "Pt", "Ti", "Pt", "Pt", "Ti", "Pt", "Si", "Ti", "Pt", "Si", "Si", "Si", "Si", "Ge", "Ge", "Ge", "Ge", "Ge", "Si", "Si", "Si", "Si", "Si", "Ge", "Ge", "Ge", "Ge", "Ge", "Si", "Si", "Si", "Si", "Si", "Ge", "Ge", "Ge", "Ge", "Ge", "Si", "Si", "Si", "Si", "Si", "Ge", "Ge", "Ge", "Ge", "Ge", "Si", "Si", "Si", "Si", "Si", "Ge", "Ge", "Ge", "Ge", "Ge", "Si", "Si", "Si", "Si", "Si", "Ge", "Ge", "Ge", "Ge", "Ge", "Si", "Si", "Si", "Si", "Si", "Ge", "Ge", "Ge", "Ge", "Ge", "Si", "Si", "Si", "Si", "Si", "Ge", "Ge", "Ge", "Ge", "Ge", "Si", "Si", "Si", "Si", "Si", "Ge", "Ge", "Ge", "Ge", "Ge", "Pt", "Si", "Si", "Si", "Pt", "Si", "Pt", "Si", "Ti", "Pt", "Pt", "Ti", "Pt", "Ti", "Pt", "Pt", "Ti", "Pt", "Pt", "Ti", "Pt", "Ti", "Pt", "Pt", "Ti", "Pt", "Pt", "Ti", "Pt", "Pt", "Ti", "Pt", "Ti", "Pt", "Pt", "Ti", "Pt", "Ti", "Pt", "Pt", "Ti", "Pt", "Pt", "Ti", "Pt", "Pt", "Ti", "Pt", "Ti", "Pt", "Pt", "Ti", "Pt", "Ti", "Pt", "Pt"], "cartesian_positions_angstrom": [[-4.635, 7.495, -15.397], [-7.5, 7.897, -15.227], [-5.619, 9.971, -15.046], [-8.288, 10.517, -14.907], [-10.317, 8.697, -14.628], [-1.016, 1.661, -14.111], [0.838, 3.732, -14.014], [-2.051, 3.994, -13.71], [-0.449, 6.214, -13.616], [-4.791, 5.221, -13.543], [-2.86, 7.277, -13.471], [-7.383, 5.929, -13.302], [-5.755, 8.153, -13.003], [1.94, 1.829, -12.576], [-9.998, 6.975, -12.611], [3.276, 3.706, -12.273], [-0.345, 3.913, -11.957], [-3.587, 4.124, -11.821], [-7.752, 7.954, -11.727], [-4.026, 7.767, -11.523], [-0.102, 1.824, -10.657], [-0.05, 5.928, -10.569], [-7.846, 9.908, -10.358], [-7.763, 5.914, -10.321], [-3.876, 5.84, -10.174], [-1.994, 1.928, -9.141], [1.862, 1.952, -9.102], [-5.86, 9.857, -8.992], [-1.869, 5.911, -8.959], [-5.861, 5.86, -8.879], [-1.933, 3.878, -7.677], [1.913, 3.912, -7.694], [-9.815, 7.889, -7.622], [-5.875, 7.883, -7.604], [-1.941, 7.825, -7.533], [-0.034, -0.002, -6.267], [-3.926, 7.839, -6.21], [-7.849, 7.855, -6.236], [-0.003, 3.909, -6.25], [-3.872, 3.923, -6.23], [0.0, 1.96, -4.852], [-7.841, 5.881, -4.852], [-7.841, 9.802, -4.852], [0.0, 5.881, -4.852], [-3.921, 5.881, -4.852], [-5.881, 9.802, -3.465], [-1.96, 5.881, -3.465], [-5.881, 5.881, -3.465], [1.96, 1.96, -3.465], [-1.96, 1.96, -3.465], [-9.802, 7.841, -2.079], [-5.881, 3.921, -2.079], [-5.881, 7.841, -2.079], [1.96, 3.921, -2.079], [-1.96, 3.921, -2.079], [-3.921, 7.841, -0.693], [0.0, 3.921, -0.693], [-3.921, 3.921, -0.693], [-7.841, 7.841, -0.693], [0.0, 0.0, -0.693], [-7.841, 5.881, 0.693], [0.0, 5.881, 0.693], [-3.921, 5.881, 0.693], [-7.841, 9.802, 0.693], [0.0, 1.96, 0.693], [-1.96, 5.881, 2.079], [1.96, 1.96, 2.079], [-1.96, 1.96, 2.079], [-5.881, 5.881, 2.079], [-5.881, 9.802, 2.079], [-5.881, 3.921, 3.465], [1.96, 3.921, 3.465], [-1.96, 3.921, 3.465], [-5.881, 7.841, 3.465], [-9.802, 7.841, 3.465], [0.0, 3.921, 4.852], [-7.841, 7.841, 4.852], [0.0, 0.0, 4.852], [-3.921, 3.921, 4.852], [-3.921, 7.841, 4.852], [-0.003, 5.874, 6.259], [-7.858, 9.798, 6.238], [-0.024, 1.97, 6.239], [-3.899, 5.872, 6.233], [-7.858, 5.882, 6.223], [-5.88, 5.858, 7.564], [1.931, 1.983, 7.617], [-5.895, 9.803, 7.616], [-1.96, 5.83, 7.665], [-1.966, 1.974, 7.664], [-5.874, 7.798, 8.943], [-9.879, 7.866, 8.984], [-1.955, 7.837, 8.959], [1.947, 3.929, 9.035], [-1.952, 3.889, 9.14], [-7.868, 7.88, 10.246], [-3.907, 7.817, 10.322], [-0.041, 0.045, 10.462], [-4.016, 3.829, 10.479], [0.069, 3.932, 10.529], [-7.94, 5.922, 11.536], [-7.871, 9.759, 11.708], [-3.62, 5.862, 11.714], [0.046, 1.965, 11.952], [-0.034, 5.84, 12.008], [-5.862, 5.417, 12.742], [-5.85, 9.771, 13.034], [-1.942, 2.768, 13.164], [-9.639, 9.624, 13.353], [-1.937, 5.298, 13.593], [-2.536, 7.57, 14.208], [-5.059, 7.869, 14.281], [-4.254, 5.439, 14.383], [-7.321, 6.367, 14.576], [-9.705, 7.513, 14.699], [-7.5, 9.15, 14.784], [0.038, 1.474, 14.933], [2.291, 3.402, 15.137], [0.231, 4.969, 15.329], [-1.89, 3.056, 15.473], [-4.593, 3.526, 15.849], [-2.638, 5.6, 16.366], [-3.347, 8.283, 16.438], [-5.337, 6.279, 16.57], [-5.791, 9.259, 16.628], [-7.963, 7.386, 17.055], [-8.986, 9.756, 17.118], [-10.956, 7.885, 17.11], [0.336, 2.952, 17.204], [2.205, 5.008, 17.663], [-0.479, 5.537, 17.923], [-2.532, 3.648, 18.107], [-5.457, 4.116, 18.331], [-3.668, 6.233, 18.768], [-4.203, 9.069, 18.931], [-6.137, 7.14, 18.911], [-7.064, 9.594, 18.957], [-9.185, 7.725, 19.433], [2.082, 2.726, 19.469], [0.051, 0.842, 19.654], [-0.404, 3.685, 19.804], [-2.545, 1.858, 20.219], [-3.421, 4.388, 20.52], [-1.4, 6.375, 20.467], [-5.919, 5.272, 20.739], [-4.113, 7.414, 21.187], [-7.019, 7.862, 21.232], [-5.109, 9.862, 21.442], [-7.867, 10.396, 21.472], [-9.944, 8.605, 21.881], [1.276, 3.583, 22.048], [-0.688, 1.653, 22.041], [-1.559, 4.138, 22.248], [0.235, 6.207, 22.618], [-4.175, 5.193, 22.924], [-2.299, 7.192, 23.061], [-6.643, 6.151, 23.251], [-4.799, 8.296, 23.824], [-9.638, 6.809, 23.793], [-7.727, 8.629, 23.787], [3.561, 3.736, 23.817]]}}], "notes_on_the_results": {"notes": ["in 2 of its 3 cells the two crystals have mixed, so the interface isn't abrupt: the barrier there is that of the mixed layer found, and not of the contact's own crystal and face, and the interface energy includes the heat of that reaction, as far as this thin cell and short search let it go", "the search could add or remove atoms at the chemical potentials given, as if from a reservoir, and the interface energy includes what that gained; had the two crystals been their only source, with pure elements left over, the same cells would give 0.87 J/m², or less if those elements reacted in turn"]}, "run_times": ["structure search with the learned potential PET-MAD, 4 runs (124 to 200 atoms): 512 to 958 s each on 16 vCPUs (AMD EPYC, Intel Xeon).", "r²SCAN relaxation in our DFT code, 3 runs (124 to 196 atoms): 141 to 612 s each on 16 vCPUs (AMD EPYC).", "r²SCAN single point in our DFT code (124 atoms): 599 s on 16 vCPUs (AMD EPYC).", "r²SCAN single point in our DFT code (196 atoms): 158 s on 60 vCPUs (Intel Xeon).", "r²SCAN single point in our DFT code (161 atoms): 176 s on 16 vCPUs (AMD EPYC)."]}